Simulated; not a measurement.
{"formula": "Mn3Sb2O4I4", "space_group": "Cmce", "property": "effective masses", "method": {"name": "r²SCAN+U+rVV10 without spin–orbit coupling or phonons, as the bare bands' conductivity masses, averaged over each edge's carriers at 300 K", "program": "The DFT code and BoltzTraP2 26.3.1"}, "notes": ["The layers lie in the ac plane.", "A carrier's mass is the harmonic mean over directions.", "The distance to the next band is the least at one k-point, among the states within 0.1 eV of the edge.", "Spin–orbit coupling on its heavy atoms can change the masses markedly.", "The moments are held in their order, which a real crystal may have lost at 300 K. Another order, even of nearly the same energy, can halve or double a heavy mass.", "Values are capped at 50 mₑ. A heavier mass is only rough, and the interpolation's noise can make it far too light.", "These masses can depend strongly on the U, and with the same U two codes differed by a quarter in one of our tests. Real carriers in such a crystal may hop as small polarons, which are left out.", "Coordinates of k are in the reciprocal axes of the conventional cell.", "The remaining notes are on the crystal's structure and ground state.", "In our tests on oxides, the gap in r²SCAN with a U missed measured ones by 0.5 eV on average, and was about as often too wide as too narrow.", "r²SCAN+U+rVV10 can choose the wrong magnetic order, or give one to a crystal that really has none."], "caution": "Some of these results are doubtful; see the notes after them.", "structure": {"cell": {"a": 6.504, "b": 13.604, "c": 14.974}, "sites": [["Mn", "4a", 0, 0, 0], ["Mn", "8e", 0.25, 0.0115, 0.25], ["Sb", "8f", 0, 0.1012, 0.4449], ["O", "8d", 0.3082, 0, 0], ["O", "8f", 0, 0.0378, 0.3281], ["I", "8f", 0, 0.1335, 0.8417], ["I", "8f", 0, 0.1676, 0.1258]], "relaxed_in": "r²SCAN+U+rVV10 (U = 1.7 eV on Mn)", "starting_structure": "a calculated one from the Materials Project"}, "values": {"electron_mass_mₑ": 1.9, "electron_masses_by_direction_mₑ": {"along a": 0.84, "along c": 2.7, "along b": 21}, "electron_mass_within_layers_mₑ": 1.3, "electron_density_of_states_mass_mₑ": 3.3, "effective_density_of_conduction_states_at_300_K_per_cm3": 1.5e+20, "conduction_bottom_at": "near k = (0.52, 0, 0)", "distance_to_the_next_conduction_band_of_its_spin_eV": 0.01, "hole_mass_mₑ": 3.3, "hole_masses_by_direction_mₑ": {"along a": 1.2, "along c": 27, "along b": "over 50"}, "hole_mass_within_layers_mₑ": 2.2, "hole_density_of_states_mass_mₑ": 5.6, "effective_density_of_valence_states_at_300_K_per_cm3": 3.3e+20, "valence_top_at": "near k = (0.5, 0, 0.5)", "distance_to_the_next_valence_band_of_its_spin_eV": 0.27}, "ground_state": {"method": "r²SCAN+U+rVV10", "program": "dft", "energy_above_hull_meV_per_atom": 0, "magnetic_order": "antiferromagnetic"}, "notes_on_the_results": {"notes": ["Holes, whose edge lies at a point near k = (0.5, 0, 0.5): 1.17 mₑ along a, 27.2 along c and 80 along b, with a harmonic mean of 3.32. Within the layers the mass runs from 1.17 mₑ along a to 27.2 along c, with a harmonic mean of 2.24. Their density-of-states mass, with all bands and valleys, is 5.60 mₑ. At the edge's own wavevector, the next band of its spin lies 0.44 eV lower. Among the states within 0.1 eV of the edge, that vertical distance falls to about 0.27 eV."], "on_the_method": {"known_error": "We have no test on magnets or on bands as narrow as its holes', whose masses depend strongly on the functional and the U, and whose real carriers often hop as small polarons."}}, "run_times": {"this_property": ["r²SCAN+U+rVV10 single point with band energies, 6 runs (26 atoms, 80 k-points, spin-polarised): from 70 s (bands at 1 k-point) to 8.9 min (bands at 320 k-points) on 16 vCPUs (AMD EPYC), summing to 31 min.", "BoltzTraP2, band interpolation and Boltzmann transport (26 atoms, 10 bands, 437 irreducible k-points): 3 s on 4 vCPUs (AMD EPYC).", "Together these used 8.2 vCPU-hours."]}}